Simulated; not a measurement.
{"formula": "CaY3", "space_group": "R-3m", "property": "Bader charges", "method": {"name": "r²SCAN, with Bader's analysis of the density", "program": "our DFT code", "known_error": "In our tests on over 100 crystals, our DFT code's and VASP's mean charges of an element differed by 0.01 e in the median, and by about 0.3 e at most, in perchlorates, where our DFT code's match a calculation with all the electrons."}, "notes": ["Sites are numbered by element in the order of the structure's list, and are given only where an element's atoms differ by 0.05 e or more.", "A Bader charge is not an oxidation state: in a salt it's usually smaller, and in an alloy it also counts how the atoms share the space.", "Our own script averages the atoms' charges, and gives any maximum of the density on a bond between two like atoms of a non-metal or metalloid to those atoms.", "The remaining notes are on the crystal's structure and ground state.", "r²SCAN can give a metal moments that are too large, or that the real one lacks, and can choose the wrong order."], "caution": "Some of these results are doubtful; see the notes after them.", "structure": {"cell": {"a": 3.677, "c": 36.686}, "sites": [["Ca", "3a", 0, 0, 0], ["Y", "3b", 0, 0, 0.5], ["Y", "6c", 0, 0, 0.246]], "relaxed_in": "r²SCAN", "starting_structure": "a calculated one from the Alexandria database"}, "values": {"mean_charges_e": null}, "ground_state": {"method": "r²SCAN", "program": "our DFT code", "energy_above_hull_meV_per_atom": 88, "magnetic_order": "antiferromagnetic"}, "notes_on_the_results": {"notes": ["A run for this analysis departs from the ground state's: a moment differs by 0.54 μB. So one of the two isn't converged, or they are in different states. For that reason its figures, which follow, don't count as the crystal's values.", "Bader charges, in e, as each element's mean: Ca +0.90 and Y −0.24.", "The density has maxima away from the nuclei, whose 0.16 electrons per formula unit belong to no atom.", "Where an element's atoms differ, their charges by site are: Y1 +0.45 and Y2 −0.59.", "The atoms' regions have mean volumes, in Å³, of: Ca 22.8 and Y 39.6.", "The remaining notes are on the crystal's structure and ground state.", "Another structure of this formula, one from Alexandria in space group P-6m2, lies 49 meV per atom below the crystal."]}, "run_times": {"this_property": ["Our DFT code, r²SCAN single point with Bader charges, 2 runs (8 atoms, 841 k-points, spin-polarised): 99 s to 7.1 min each on 16 vCPUs (AMD EPYC)."]}}